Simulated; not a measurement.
{"formula": "PdCr2Te6", "space_group": "P-31m", "property": "relaxed structure and formation energy", "method": {"name": "r²SCAN+rVV10", "program": "dft", "known_error": "On layered crystals in our tests, it missed measured formation enthalpies by 0.08 eV per atom and volumes by 1.9% on average. Its competing phases and elements may have used any of our builds. Put on one zero, their energies agreed within 0.13 meV per atom in nine of ten, but about one magnetic run in fifty ended in another state."}, "notes": ["A learned potential took the relaxation's first steps, and DFT finished it. No distortion of lower symmetry was looked for, except any that an order of spins or orbitals brings, so the crystal may be unstable against one.", "The values with spin–orbit coupling rest on a further run, with no atom moved and the spins started along c. All the others leave it out.", "The hull is built from a list of measured and predicted phases of these elements, in the same method. Most of those were relaxed by a learned potential and then loosely by DFT, which in a few left the potential's cell as it was.", "In our tests the cohesive energies of 22 transition metals missed by 0.4 eV per atom on average, and a compound carries its elements' errors in proportion.", "The states at the Fermi level are averaged over about 0.1 eV.", "Our list of phases has no other structure of this formula, so none was compared.", "r²SCAN+rVV10 can give a metal moments that are too large, or that the real one lacks, and can choose the wrong order."], "values": {"formation_energy_eV_per_atom": -0.346, "energy_above_hull_meV_per_atom": 26, "cohesive_energy_eV_per_atom": 3.34, "band_gap_eV": 0.0, "states_at_fermi_level_per_eV_per_atom": 0.44, "unenhanced_sommerfeld_coefficient_mJ_per_K2_per_mol_of_atoms": 1.04, "density_g_per_cm3": 7.0, "volume_Å3_per_atom": 25.72, "magnetic_order": "antiferromagnetic", "kind_of_order_is_decided_in_this_method": true, "net_moment_μB_per_formula_unit": 0.0, "formation_energy_with_spin_orbit_eV_per_atom": -0.347, "band_gap_with_spin_orbit_eV": 0.0, "states_at_fermi_level_with_spin_orbit_per_eV_per_atom": 0.43, "dimensions_of_bonding": 2, "is_polar": false, "nearest_neighbours_Å": {"Cr–Te": 2.7, "Pd–Te": 2.71}, "neighbours": {"Pd": "6 Te at 2.71 Å [PdTe₆ octahedron, angles 86 to 94°]", "Cr": "6 Te at 2.70 Å [CrTe₆ octahedron, angles 86 to 93°]", "Te": "2 Cr at 2.70 Å and 1 Pd at 2.71 Å"}, "shortest_distances_of_other_pairs_Å": {"Pd–Cr": 3.93, "Cr–Cr": 3.93}, "lowest_mixture_of_other_formulas": [{"formula": "Cr5Te8", "space_group": "C2/m", "share_of_atoms": 0.578, "formation_energy_eV_per_atom": -0.442, "structure_is_from": "the Materials Project"}, {"formula": "PdTe2", "space_group": "P-3m1", "share_of_atoms": 0.333, "formation_energy_eV_per_atom": -0.349, "structure_is_from": "the Materials Project"}, {"formula": "Te", "share_of_atoms": 0.089}], "energy_above_that_mixture_meV_per_atom": 26}, "structure": {"cell": {"a": 6.815, "c": 5.756}, "sites": [["Pd", "1a", 0, 0, 0], ["Cr", "2c", "1/3", "2/3", 0], ["Te", "6k", 0.3348, 0, 0.2548]], "relaxed_in": "r²SCAN+rVV10", "before_relaxation": {"source": "a calculated one from the Alexandria database", "space_group": "P-31m", "cell": {"a": 6.787, "c": 5.892}, "sites": [["Pd", "1a", 0, 0, 0], ["Cr", "2c", "1/3", "2/3", 0], ["Te", "6k", 0.3382, 0, 0.2532]]}}, "notes_on_the_results": {"notes": ["Through its 6 Te, Pd shares edges with 6 Cr. Through its 6 Te, Cr shares edges with 3 Pd and 3 Cr.", "The strongest bonds, judged by their lengths, form layers, and the shortest contact between those is Te–Te at 3.61 Å.", "The formation energy is relative to fcc Pd (ferromagnetic in r²SCAN+rVV10, unlike the real metal; the moments lower that metal by about 10 meV per Pd atom), antiferromagnetic bcc Cr and trigonal Te."]}, "run_times": {"relaxation_and_ground_state": ["The learned potential PET-OMat, first guess at the structure, which DFT may not use (9 atoms): 12 s on 4 vCPUs (AMD EPYC).", "r²SCAN+rVV10 single point, 5 runs (9 atoms): from 7 s (150 k-points, light settings) to 14 s (192 k-points, spin-polarised, light settings) on 4 vCPUs (AMD EPYC), summing to 58 s.", "r²SCAN+rVV10 single point, 9 runs (18 atoms, spin-polarised, light settings): from 8 s (48 k-points) to 24 s (96 k-points) on 16 vCPUs (AMD EPYC), summing to 2.2 min.", "r²SCAN+rVV10 relaxation, 5 runs (spin-polarised): from 18 s (9 atoms, 252 k-points, 6 steps) to 60 s (18 atoms, 320 k-points, 4 steps) on 16 vCPUs (AMD EPYC), summing to 2.8 min.", "r²SCAN+rVV10 single point with band energies (18 atoms, 320 k-points, bands at 72 k-points, spin-polarised): 48 s on 16 vCPUs (AMD EPYC).", "r²SCAN+rVV10 single point with density of states (18 atoms, 48 k-points, 384-point k-mesh for the density of states, spin-polarised): 22 s on 16 vCPUs (AMD EPYC).", "r²SCAN+rVV10+SOC single point with density of states (18 atoms, 48 k-points, 384-point k-mesh for the density of states): 66 s on 16 vCPUs (AMD EPYC).", "Together these used 2.0 vCPU-hours."]}}